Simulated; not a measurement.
{"formula": "RbScO2", "space_group": "P6_3/mmc", "property": "Bader charges", "method": {"name": "r²SCAN, with Bader's analysis of the density", "program": "our DFT code", "known_error": "In our tests on over 100 crystals, our DFT code's and VASP's mean charges of an element differed by 0.01 e in the median, and by about 0.3 e at most, in perchlorates, where our DFT code's match a calculation with all the electrons."}, "notes": ["A Bader charge is not an oxidation state: in a salt it's usually smaller, and in an alloy it also counts how the atoms share the space.", "Our own script averages the atoms' charges, and gives any maximum of the density on a bond between two like atoms of a non-metal or metalloid to those atoms.", "The remaining notes are on the crystal's structure and ground state.", "The gap in r²SCAN is typically 20 to 30% too narrow, by our tests."], "structure": {"cell": {"a": 3.249, "c": 12.786}, "sites": [["Rb", "2c", "1/3", "2/3", 0.25], ["Sc", "2a", 0, 0, 0], ["O", "4f", "1/3", "2/3", 0.584]], "relaxed_in": "r²SCAN", "starting_structure": "a measured one from the Crystallography Open Database"}, "values": {"mean_charges_e": {"Rb": 0.8, "Sc": 2.07, "O": -1.44}, "mean_basin_volumes_Å3": {"Rb": 20.4, "Sc": 8.7, "O": 14.7}}, "ground_state": {"method": "r²SCAN", "program": "our DFT code", "energy_above_hull_meV_per_atom": 0, "magnetic_order": "none"}, "run_times": {"this_property": ["Our DFT code, r²SCAN single point with Bader charges (8 atoms, 432 k-points): 7 s on 4 vCPUs (AMD EPYC)."]}}